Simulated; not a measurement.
{"formula": "GdPdBi", "space_group": "F-43m", "property": "relaxed structure and ground state", "method": {"name": "PBE", "program": "dft", "in_general": "The crystal is relaxed with density functional theory in a plane-wave PAW code, using PBE, a GGA functional, with spin. DFT starts from a learned potential's guess (PET-MAD or PET-OMat) where that lies near the starting structure, and from the starting structure too where the guess goes far. A few collinear magnetic orders are tried wherever a moment survives, and the relaxation keeps the starting symmetry unless such an order lowers it. All this is at 0 K, for perfectly ordered crystals, without zero-point energy, spin–orbit coupling, a Hubbard U or long-range dispersion forces."}, "caution": "Some of these results are doubtful; see the notes after them.", "structure": {"cell": {"a": 6.779}, "sites": [["Gd", "4a", 0, 0, 0], ["Pd", "4c", 0.25, 0.25, 0.25], ["Bi", "4b", 0.5, 0.5, 0.5]], "relaxed_in": "PBE", "starting_structure": "a calculated one from the Materials Project", "before_relaxation": {"space_group": "F-43m", "cell": {"a": 6.736}, "sites": [["Gd", "4a", 0, 0, 0], ["Pd", "4c", 0.25, 0.25, 0.25], ["Bi", "4b", 0.5, 0.5, 0.5]]}}, "values": {"volume_Å3_per_atom": 25.96, "density_g_per_cm3": 10.08, "formation_energy_eV_per_atom": -0.94, "band_gap_eV": 0.0, "magnetic_order": "antiferromagnetic", "net_spin_moment_μB_per_formula_unit": 0.0, "largest_atomic_spin_moment_μB": 6.96}, "notes_on_the_results": {"notes": ["Relaxed GdPdBi: space group F-43m, 3 atoms in the primitive cell, 25.96 Å³ per atom, 10.08 g/cm³", "Neighbours: Gd has 4 Pd at 2.94 Å and 6 Bi at 3.39 Å. Pd has 4 Gd at 2.94 Å and 4 Bi at 2.94 Å. Bi has 4 Pd at 2.94 Å and 6 Gd at 3.39 Å.", "Formation energy: −0.940 eV per atom, from hcp Gd (space group P6_3/mmc, antiferromagnetic in PBE, unlike the real metal), fcc Pd (space group Fm-3m) and rhombohedral Bi (space group R-3m).", "Magnetism: undecided, since the lowest states are too close to rank with confidence. One has a net moment of 7.0 μB per formula unit, and the results here are for another, which is antiferromagnetic, with no net moment. Spins are opposed in half of the Gd–Gd pairs at 4.79 Å and in all at 6.78 Å. The spins form alternating (111) layers, 3.9 Å apart. The moments within atomic spheres, whose radii are about 0.4 of each atom's shortest bond and so grow with it, are Gd ±6.96 μB.", "This is the lowest state found from four collinear starts. On the structure relaxed from parallel spins, rougher runs with fewer k-points give the states these energies in meV per Gd, by the share of Gd–Gd pairs that are opposed: this order (half at 4.79 Å and all at 6.78 Å), −3.4; 2/3 at 4.79 Å and 1/3 at 6.78 Å, −1.0; 2/3 at 4.79 Å and none at 6.78 Å, 0.0; parallel, 0. With the full k-points, and relaxed only where that promised a gain, this state lies 3.7 meV per Gd below parallel spins. This order promised next to none, so its structure is the one to which the parallel start relaxed.", "Band gap (PBE): none, or under 0.05 eV, as the valence and conduction bands touch or nearly do. They are at most 0.01 eV apart, and the search goes no further. The density of states at the Fermi level, averaged over about 0.1 eV, is under 0.02 per eV per atom."]}, "run_times": {"this_calculation": ["PBE single point, 7 runs (spin-polarised): from 3 s (3 atoms, 5×5×5 k-mesh) to 21 s (6 atoms, 1,372 k-points) on 4 vCPUs (AMD EPYC), summing to 71 s.", "PBE relaxation, 2 runs (3 atoms, spin-polarised): 6 s (8×8×8 k-mesh, 4 steps) and 14 s (14×14×14 k-mesh, 2 steps) on 4 vCPUs (AMD EPYC).", "PBE single point with band energies, 2 runs (6 atoms, 1,372 k-points, spin-polarised): 20 s (bands at 154 k-points) and 31 s (bands at 522 k-points) on 16 vCPUs (AMD EPYC).", "PBE single point with band energies (6 atoms, 1,372 k-points, bands at 3 k-points, spin-polarised): 21 s on 4 vCPUs (AMD EPYC).", "Together these used 21 vCPU-minutes."]}}